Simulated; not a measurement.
{"formula": "CaTiW(PO4)3", "space_group": "Cc", "property": "dielectric response", "method": {"name": "r²SCAN+U (U = 1.4 eV on Ti and 3 eV on W) finite displacements for the vibrations and the Born charges, by forces and Berry phases, and HSE06 perturbation theory for the electronic permittivity, at 0 K, in its magnetic order", "program": "dft", "known_error": "In our tests of this method on magnetic insulators in which HSE06 gave a value, most of them with a U, the electronic permittivity was typically 5% from the measured one (12 crystals, whose mean errors reached 10%), and the static one typically 7% (15, many measured at room temperature, whose mean errors reached 21%), but no tested crystal had a moment on a 4d or 5d metal."}, "notes": ["Perturbation theory here doesn't take r²SCAN with spin, so the electronic permittivity is HSE06's, on the same structure.", "The indices and the reflectance, at normal incidence, hold well below the gap and above the vibrations, and the polarisability is by Clausius and Mossotti's relation. A single permittivity is a mean over directions, and the single index and the reflectance follow from the mean electronic permittivity. The principal indices are listed lowest first, and the birefringence is their spread.", "Tensors have x along a and y in the plane of a and b, and a Born tensor is that of the atom at its site's listed position, with a row for each direction of the field. An element's sites are numbered in the structure's order.", "The listed frequencies are harmonic, at Γ and transverse, with each degenerate set given once. Stability away from Γ wasn't calculated.", "The static permittivity is for a cell that keeps its shape, so it leaves out any part from a piezoelectric strain.", "The values leave out spin–orbit coupling.", "The remaining notes are on the crystal's structure and ground state.", "The gap in r²SCAN+U may be too narrow, but a U on Mo or W can also open a gap in a crystal that is really a metal.", "The magnetic orders were compared without spin–orbit coupling, which is strong on W, and can change which is lowest.", "r²SCAN+U can choose the wrong magnetic order, or give one to a crystal that really has none.", "A U can give moments to a compound with one d electron that really has none, as it does the metal SrVO₃, and VO₂, whose ions really pair.", "With a U, an order of the d orbitals can distort a crystal far more than it really does."], "caution": "Some of these results are doubtful; see the notes after them.", "values": {"static_permittivity": 8.08, "electronic_permittivity": 3.02, "ionic_permittivity": 5.06, "refractive_index": 1.74, "principal_refractive_indices": [1.716, 1.729, 1.769], "birefringence": 0.054, "reflectance_below_the_gap": 0.073, "electronic_polarisability_Å3_per_formula_unit": 23.1, "static_permittivity_tensor": [[8.56, 0, -0.05], [0, 8.0, 0], [-0.05, 0, 7.67]], "electronic_permittivity_tensor": [[2.99, 0, -0.02], [0, 2.94, 0], [-0.02, 0, 3.13]], "born_charges_e": [{"site": "Ca", "mean": 2.63, "tensor": [[2.28, 0.12, -0.01], [-0.07, 2.3, 0.06], [-0.01, 0, 3.31]]}, {"site": "Ti", "mean": 3.99, "tensor": [[4.03, -0.02, 0.02], [0.01, 4.07, -0.05], [0, 0.03, 3.88]]}, {"site": "W", "mean": 4.95, "tensor": [[5.15, -0.04, -0.12], [0.19, 4.72, -0.38], [-0.09, -0.37, 4.97]]}, {"site": "P1", "mean": 4.13, "tensor": [[4.5, -0.15, 0.21], [-0.18, 4.0, -0.19], [0.62, 0.49, 3.89]]}, {"site": "P2", "mean": 4.12, "tensor": [[4.02, 0.25, 0.04], [0.08, 4.52, -0.09], [-0.68, -0.29, 3.83]]}, {"site": "P3", "mean": 4.13, "tensor": [[4.32, 0.21, -0.33], [0.34, 4.14, -0.02], [0.15, -0.63, 3.92]]}, {"site": "O1", "mean": -2.08, "tensor": [[-3.17, -0.91, -0.52], [-0.68, -1.29, -0.17], [-0.81, -0.45, -1.78]]}, {"site": "O2", "mean": -1.89, "tensor": [[-2.14, 0.57, 1.04], [0.52, -1.4, -0.53], [0.85, -0.6, -2.12]]}, {"site": "O3", "mean": -1.97, "tensor": [[-1.18, -0.36, 0.04], [-0.23, -3.07, 0.25], [-0.02, 0.58, -1.67]]}, {"site": "O4", "mean": -1.98, "tensor": [[-2.4, 0.92, 0.21], [1.0, -1.9, -0.18], [0.57, -0.29, -1.65]]}, {"site": "O5", "mean": -1.91, "tensor": [[-1.11, 0.11, -0.08], [0.02, -2.5, 1.26], [0.08, 1.05, -2.12]]}, {"site": "O6", "mean": -2.06, "tensor": [[-2.41, 0.76, -1.44], [0.72, -1.37, 0.83], [-1.32, 0.7, -2.39]]}, {"site": "O7", "mean": -1.9, "tensor": [[-2.04, -0.57, -0.99], [-0.63, -1.48, -0.66], [-0.98, -0.49, -2.18]]}, {"site": "O8", "mean": -1.95, "tensor": [[-0.94, 0.16, 0.08], [-0.04, -2.58, -1.46], [0.01, -1.33, -2.32]]}, {"site": "O9", "mean": -2.16, "tensor": [[-2.62, -1.18, 0.58], [-1.27, -2.03, 0.48], [0.84, 0.64, -1.82]]}, {"site": "O10", "mean": -2.06, "tensor": [[-2.36, -0.74, 1.41], [-0.84, -1.48, 0.87], [1.22, 0.78, -2.35]]}, {"site": "O11", "mean": -2.01, "tensor": [[-1.02, 0.41, 0.09], [0.25, -3.3, -0.41], [0.05, -0.79, -1.72]]}, {"site": "O12", "mean": -1.98, "tensor": [[-2.91, 0.77, -0.23], [0.58, -1.37, 0.07], [-0.47, 0.29, -1.67]]}], "infrared_active_frequencies_cm-1": [67, 73, 85, 97, 100, 110, 115, 116, 128, 133, 138, 141, 146, 149, 150, 155, 157, 170, 171, 173, 176, 181, 198, 198, 200, 208, 211, 216, 223, 224, 228, 230, 230, 236, 239, 240, 244, 272, 278, 284, 300, 305, 313, 318, 325, 325, 338, 341, 349, 357, 376, 388, 389, 416, 417, 425, 425, 437, 440, 453, 453, 468, 472, 530, 531, 541, 541, 544, 549, 551, 558, 563, 566, 567, 571, 640, 644, 647, 665, 666, 689, 860, 926, 932, 953, 968, 984, 1005, 1010, 1012, 1025, 1030, 1032, 1034, 1041, 1057, 1063, 1063, 1075, 1089, 1092, 1092, 1166, 1192, 1225], "permittivity_that_each_adds": [0.0, 0.02, 0.0, 0.0, 0.0, 0.05, 0.03, 0.1, 0.06, 0.16, 0.22, 0.08, 0.06, 0.0, 0.02, 0.01, 0.0, 0.02, 0.01, 0.03, 0.0, 0.01, 0.2, 0.01, 0.11, 0.0, 0.0, 0.0, 0.03, 0.03, 0.03, 0.05, 0.03, 0.02, 0.12, 0.2, 0.09, 0.06, 0.0, 0.02, 0.02, 0.01, 0.01, 0.03, 0.42, 0.41, 0.01, 0.12, 0.33, 0.51, 0.0, 0.13, 0.11, 0.0, 0.0, 0.0, 0.0, 0.0, 0.0, 0.0, 0.0, 0.0, 0.0, 0.01, 0.0, 0.0, 0.01, 0.0, 0.0, 0.0, 0.0, 0.0, 0.0, 0.0, 0.0, 0.09, 0.0, 0.01, 0.0, 0.0, 0.0, 0.0, 0.19, 0.1, 0.08, 0.06, 0.03, 0.09, 0.0, 0.01, 0.03, 0.0, 0.0, 0.02, 0.01, 0.02, 0.03, 0.04, 0.01, 0.04, 0.03, 0.04, 0.0, 0.08, 0.0], "other_optical_frequencies_cm-1": [], "highest_polar_longitudinal_frequency_cm-1": 1261}, "structure": {"cell": {"a": 15.053, "b": 8.765, "c": 8.854, "beta": 124.63}, "sites": [["Ca", "4a", 0, 0.2485, 0], ["Ti", "4a", 0.1433, 0.2498, 0.4282], ["W", "4a", 0.3526, 0.2509, 0.0554], ["P", "4a", 0.1001, 0.3974, 0.7359], ["P", "4a", 0.2472, 0.0411, 0.2368], ["P", "4a", 0.3925, 0.3969, 0.7395], ["O", "4a", 0.0095, 0.3211, 0.7445], ["O", "4a", 0.09, 0.3532, 0.5621], ["O", "4a", 0.0896, 0.4291, 0.2385], ["O", "4a", 0.1665, 0.1447, 0.2403], ["O", "4a", 0.1863, 0.0536, 0.5635], ["O", "4a", 0.2057, 0.3424, 0.9113], ["O", "4a", 0.288, 0.3462, 0.5667], ["O", "4a", 0.3168, 0.0521, 0.9122], ["O", "4a", 0.3305, 0.1484, 0.2365], ["O", "4a", 0.4011, 0.3578, 0.9175], ["O", "4a", 0.4043, 0.4272, 0.2475], ["O", "4a", 0.4857, 0.3254, 0.7409]], "relaxed_in": "r²SCAN+U (U = 1.4 eV on Ti and 3 eV on W)", "starting_structure": "a calculated one from the Alexandria database"}, "ground_state": {"method": "r²SCAN+U", "program": "dft", "energy_above_hull_meV_per_atom": 14, "magnetic_order": "ferrimagnetic", "kind_of_order_is_decided_in_this_method": false}, "notes_on_the_results": {"notes": ["Those differ slightly, which adds to the error of any difference between the runs, and can by itself fail a check.", "Of the 5.06 that the ions add to the mean permittivity, 0.51 comes from the vibration at 357 cm⁻¹ (kinetic energy 59% O and 30% Ti), 0.42 from that at 325 cm⁻¹ (57% O, 26% Ti and 10% P) and 0.41 from that at 325 cm⁻¹ (61% O, 15% W and 12% Ti). The lowest vibration that adds 0.1 or more is at 133 cm⁻¹ (74% Ca and 23% O), and adds 0.16. The polar vibrations' mean frequency, weighted by what each adds and taken over inverse squares, is 244 cm⁻¹. That leaves out those under 115 cm⁻¹, which together add only 0.08.", "The lowest optical vibration's kinetic energy is 69% O, 14% W and 10% Ti, and the highest one's 64% O and 36% P.", "Where the gap without exact exchange is narrow or closed, as it is here, HSE06's electronic permittivity can be far off.", "For comparison, the crystal was relaxed again and calculated wholly in PBEsol, with a U of 4 eV on Ti and 6.2 eV on W. Its volume there is 0.4% larger. Its gap on the k-mesh is then 2.09 eV. That gives a mean electronic permittivity of 3.17 and a static one of 8.23, with the lowest vibration at 69 cm⁻¹. That relaxation, and any run in PBEsol with phonons or Berry phases, count in this record's times, but not in its values.", "The remaining notes are on the crystal's structure and ground state.", "The crystal's relaxation began in space group R3c with 36 atoms in the primitive cell, and didn't keep that symmetry.", "The lowest calculated mixture of competing phases rests on the fitted energy of W, with which that metal's compounds are usually off by 0.1 eV for each of its atoms, and seldom by over 0.3. Alloys and other metal-rich compounds of W are left out in r²SCAN+U, and one of them might lower the mixture.", "The magnetic order is undecided, since the lowest states are too close to rank with confidence.", "The gap depends on the order: in r²SCAN+U and on the same k-points, another state, with opposed spins and no net moment, has a gap that is 0.08 eV wider."]}, "run_times": {"this_property": ["r²SCAN+U finite-difference Γ-point phonons with their ground state (36 atoms, 3×3×3 k-mesh, spin-polarised): 79 min on 16 vCPUs (Intel Xeon).", "r²SCAN+U single point with Berry-phase polarisation, 109 runs (36 atoms, 4×4×4 k-mesh, spin-polarised): 63 s to 4.1 min each on 16 vCPUs (Intel Xeon), summing to 4.2 h.", "HSE06 single point (36 atoms, 2×2×2 k-mesh, spin-polarised): 6.7 min on 16 vCPUs (Intel Xeon).", "HSE06 DFPT permittivity and Born charges with their ground state (36 atoms, 2×2×2 k-mesh, further k-points of its own for the field's response, spin-polarised): 9.7 min on 32 vCPUs (Intel Xeon).", "PBEsol+U single point (36 atoms, 24 k-points, spin-polarised): 2.7 min on 4 vCPUs (Intel Xeon).", "PBEsol+U search for the lowest filling of the orbitals (36 atoms, 6 k-points, spin-polarised, light settings): 3.6 min on 4 vCPUs (Intel Xeon).", "PBEsol+U single point (36 atoms, 24 k-points, spin-polarised): 43 s on 4 vCPUs (Intel Xeon).", "PBEsol+U relaxation, 2 runs (36 atoms, spin-polarised): 53 s (75 k-points, 2 steps) and 60 s (24 k-points, 8 steps) on 16 vCPUs (Intel Xeon).", "PBEsol+U single point with band energies, 2 runs (36 atoms, 75 k-points, spin-polarised): 91 s (bands at 20 k-points) and 3.0 min (bands at 67 k-points) on 16 vCPUs (Intel Xeon).", "PBEsol+U DFPT Γ-point phonons, permittivity and Born charges with their ground state (36 atoms, 3×3×3 k-mesh, 4×4×4 k-mesh for the field's response in a reduced basis, spin-polarised): 3.5 h on 16 vCPUs (Intel Xeon).", "Together these used 154 vCPU-hours."]}}